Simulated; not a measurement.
{"formula": "FrAg(NO3)2", "space_group": "C2/m", "property": "spin–orbit splittings at the band edges", "method": {"name": "r²SCAN with spin–orbit coupling", "program": "dft", "known_error": "In our tests on 11 semiconductors with no atom heavier than tellurium, r²SCAN's split-off energies were typically 5% under the measured ones (in Carrier and Wei, arXiv:cond-mat/0403409), while its gaps are usually too narrow, and its spin splittings have had only one test against measurement (Sakano et al., arXiv:1205.3005)."}, "notes": ["The bands, and so the gap, were made self-consistent with spin–orbit coupling, with no atom moved.", "The crystal has an inversion, which with time reversal keeps every level twofold, so no band's spins are split.", "Coordinates of k are in the reciprocal axes of the conventional cell.", "The remaining notes are on the crystal's structure and ground state.", "Nearly all the compounds of Fr from which the hull is built are copies of like elements' compounds, so a missing competing phase is likelier than usual.", "r²SCAN puts Cu's and Ag's filled d levels too high, so such a compound's gap is typically 0.8 to 1.5 eV too narrow, and can close."], "values": {"r²SCAN_gap_without_the_coupling_eV": 3.1, "r²SCAN_gap_with_the_coupling_eV": 3.06, "valence_top_at": "near k = (0.44, 0.5, −0.06)", "conduction_bottom_at": "near k = (0.01, 0.41, 0)", "valence_spin_splitting_meV": 0, "valence_spin_splitting_coefficient_α_eV_Å": 0, "conduction_spin_splitting_meV": 0, "conduction_spin_splitting_coefficient_α_eV_Å": 0}, "structure": {"cell": {"a": 20.844, "b": 5.669, "c": 5.509, "beta": 95.35}, "sites": [["Fr", "4i", 0.0915, 0, 0.2822], ["Ag", "4i", 0.3219, 0, 0.1827], ["N", "4i", 0.2596, 0, 0.6666], ["N", "4i", 0.4603, 0, 0.2356], ["O", "4i", 0.218, 0, 0.8147], ["O", "4i", 0.2424, 0, 0.4409], ["O", "4i", 0.3186, 0, 0.7392], ["O", "4i", 0.4802, 0, 0.7426], ["O", "8j", 0.0708, 0.3085, 0.7759]], "relaxed_in": "r²SCAN", "starting_structure": "a guess, made by putting other elements into another crystal's structure, with its cell estimated from like compounds, by learned potentials and a fit to DFT's volumes"}, "ground_state": {"method": "r²SCAN", "program": "dft", "energy_above_hull_meV_per_atom": 0, "magnetic_order": "none"}, "notes_on_the_results": {"notes": ["Without the coupling, neither edge is a threefold level that lies clear of the other bands, so no split-off energy is given."]}, "run_times": {"this_property": ["r²SCAN+SOC single point with band energies (20 atoms, 35 k-points, with a search for the band edges over many further k-points): 10 min on 16 vCPUs (Intel Xeon)."]}}